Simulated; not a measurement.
{"formula": "AuBrF", "space_group": "Imma", "property": "relaxed structure and formation energy", "method": {"name": "r²SCAN+rVV10", "program": "dft", "known_error": "On crystals of molecules or chains in our tests, it missed measured formation enthalpies by 0.07 eV per atom and volumes by 3% on average; but in 131 F-rich crystals, r²SCAN+rVV10, mostly without a U, made every volume smaller than the measured one, by 6% on average. Its competing phases and elements may have used any of our builds. Put on one zero, their energies agreed within 0.13 meV per atom in nine of ten, but about one magnetic run in fifty ended in another state."}, "notes": ["A learned potential took the relaxation's first steps, and DFT finished it. No distortion of lower symmetry was looked for, except any that an order of spins or orbitals brings, so the crystal may be unstable against one.", "The values with spin–orbit coupling rest on a further run, with no atom moved. All the others leave it out.", "The hull is built from a list of measured and predicted phases of these elements, in the same method. Most of those were relaxed by a learned potential and then loosely by DFT, which in a few left the potential's cell as it was.", "In our tests the cohesive energies of 22 transition metals missed by 0.4 eV per atom on average, and a compound carries its elements' errors in proportion.", "The states at the Fermi level are averaged over about 0.1 eV.", "The formation energy is relative to fcc Au, solid Br₂ and F₂ molecules.", "Our list of phases has no other structure of this formula, so none was compared."], "caution": "Some of these results are doubtful; see the notes after them.", "values": {"formation_energy_eV_per_atom": -0.545, "energy_above_hull_meV_per_atom": 71, "cohesive_energy_eV_per_atom": 2.61, "band_gap_eV": 0.0, "states_at_fermi_level_per_eV_per_atom": 0.18, "unenhanced_sommerfeld_coefficient_mJ_per_K2_per_mol_of_atoms": 0.43, "density_g_per_cm3": 6.86, "volume_Å3_per_atom": 23.86, "magnetic_order": "none", "formation_energy_with_spin_orbit_eV_per_atom": -0.543, "band_gap_with_spin_orbit_eV": 0.0, "states_at_fermi_level_with_spin_orbit_per_eV_per_atom": 0.19, "dimensions_of_bonding": 1, "is_polar": false, "nearest_neighbours_Å": {"Au–F": 2.0, "Au–Br": 2.43}, "neighbours": {"Au": "3 F (1 at 2.00 and 2 at 2.71 Å) and 3 Br (1 at 2.43 and 2 at 2.64 Å) [AuFBr₃ square]", "Br": "3 Au (1 at 2.43 and 2 at 2.64 Å)", "F": "3 Au (1 at 2.00 and 2 at 2.71 Å)"}, "shortest_distances_of_other_pairs_Å": {"Au–Au": 3.62}, "lowest_mixture_of_other_formulas": [{"formula": "AuBrF2", "space_group": "Pnna", "share_of_atoms": 0.667, "formation_energy_eV_per_atom": -0.867, "structure_is_from": "OQMD"}, {"formula": "AuBr3", "space_group": "P2_1/c", "share_of_atoms": 0.222, "formation_energy_eV_per_atom": -0.172, "structure_is_from": "the Materials Project"}, {"formula": "Au", "share_of_atoms": 0.111}], "energy_above_that_mixture_meV_per_atom": 71}, "structure": {"cell": {"a": 5.287, "b": 5.234, "c": 10.347}, "sites": [["Au", "4e", 0, 0.25, 0.1303], ["Br", "4e", 0, 0.25, 0.3653], ["F", "4e", 0, 0.25, 0.9372]], "relaxed_in": "r²SCAN+rVV10", "before_relaxation": {"source": "a calculated one from the Alexandria database", "space_group": "Imma", "cell": {"a": 5.366, "b": 5.625, "c": 10.739}, "sites": [["Au", "4e", 0, 0.25, 0.1313], ["Br", "4e", 0, 0.25, 0.36], ["F", "4e", 0, 0.25, 0.9435]]}}, "notes_on_the_results": {"notes": ["Through its 3 Br and 3 F, Au shares edges with 4 Au, and corners with 4 Au (Au–F/Br–Au 150 to 178°).", "The strongest bonds, judged by their lengths, form chains, and the shortest contact between those is Au–F at 2.71 Å.", "No lower state came from starting with parallel or opposed spins.", "In our runs, under 1% of the halogen-rich crystals that began from a measured structure were metals without moments. So the real crystal may distort, split its valences or take moments, and have a gap, though HSE06 seldom opened one in such a metal's own structure."]}, "run_times": {"relaxation_and_ground_state": ["The learned potential PET-MAD, first guess at the structure, which DFT may not use (6 atoms): 16 s on 4 vCPUs (AMD EPYC).", "r²SCAN+rVV10 single point, 7 runs: from 4 s (6 atoms, 128 k-points, light settings) to 13 s (12 atoms, 64 k-points, spin-polarised, light settings) on 4 vCPUs, summing to 61 s.", "r²SCAN+rVV10 single point, 2 runs (12 atoms, 64 k-points, spin-polarised, light settings): 5 to 10 s each on 16 vCPUs.", "r²SCAN+rVV10 relaxation, 2 runs (6 atoms): 8 s (245 k-points, 9 steps) and 23 s (600 k-points, 8 steps) on 16 vCPUs.", "r²SCAN+rVV10 single point with band energies (6 atoms, 320 k-points, bands at 258 k-points): 9 s on 16 vCPUs (Intel Xeon).", "r²SCAN+rVV10 single point with density of states (6 atoms, 128 k-points, 1,024-point k-mesh for the density of states): 11 s on 4 vCPUs (AMD EPYC).", "r²SCAN+rVV10+SOC single point with density of states (6 atoms, 128 k-points, 1,024-point k-mesh for the density of states): 14 s on 16 vCPUs (Intel Xeon).", "Together these used 24 vCPU-minutes."]}}